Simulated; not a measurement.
{"formula": "Cs2Tl2Sb", "space_group": "C2/c", "property": "orbital make-up of the electronic states", "method": {"name": "r²SCAN+rVV10, with Löwdin's projections of the states", "program": "our DFT code", "known_error": "In our tests on 61 crystals, our DFT code and VASP agreed within 0.05 eV on a centre and 1 point on a share nine times in ten, but another choice of orbitals often changes a share by 10 to 60% of itself, and typically moves a centre by 0.1 eV, or by 0.3 for an early metal's d and 0.7 for a metal's p."}, "notes": ["Our DFT code projects the states on free atoms' orbitals, made orthogonal by Löwdin's method, and our own script averages over energy, so counts and shares are approximate.", "A shell's centre is the mean energy of the middle 80% of its filled states, over all its element's atoms, and its marks are the means around their 10% and 90% points. Its count includes its share of the bonds, so a formally empty shell has one too.", "Energies are from the Fermi level, and states are counted down to −17 eV. A shell may have gaps between its marks, so its centre is a mean and needn't be a level. Weight in a distant band can pull a mark far out, and the centre too.", "Densities of states are of both spins, and are converged to about 5%, except beside narrow peaks and in dips. Those at the Fermi level are averaged over about 0.1 eV, so beside a steep edge they take in its tail.", "The empty d shell of Cs isn't projected on, though those of Ca, Sr and Ba are. So the other atoms' figures take in part of that weight, and can read up to about a fifth higher than they would beside one of those three.", "The rest of the states lies in shells that aren't named, such as most elements' outer s, or in no orbital, as between the atoms. Most metals' empty p shells aren't projected on, so their neighbours' counts and shares take in part of that weight.", "These states are calculated without spin–orbit coupling, which would split Cs 5p, Sb 5p and Tl 6p.", "The remaining notes are on the crystal's structure and ground state.", "r²SCAN+rVV10 can give a metal moments that are too large, or that the real one lacks, and can choose the wrong order."], "caution": "The crystal's structure or ground state is in some doubt; see the notes after the results.", "structure": {"cell": {"a": 13.156, "b": 8.081, "c": 8.385, "beta": 109.52}, "sites": [["Cs", "8f", 0.1738, 0.0649, 0.1454], ["Tl", "8f", 0.0865, 0.3699, 0.4409], ["Sb", "4e", 0, 0.6953, 0.25]], "relaxed_in": "r²SCAN+rVV10", "starting_structure": "a calculated one from the Alexandria database"}, "values": {"filled_shells": {"Cs 5p": {"electrons_per_atom": 5.9, "centre_eV": -10.28, "lower_mark_eV": -10.6, "upper_mark_eV": -9.9}, "Tl 6s": {"electrons_per_atom": 1.7, "centre_eV": -6.14, "lower_mark_eV": -8.6, "upper_mark_eV": -3.2}, "Tl 6p": {"electrons_per_atom": 1.8, "centre_eV": null, "lower_mark_eV": null, "upper_mark_eV": -0.4}, "Sb 5s": {"electrons_per_atom": 1.6, "centre_eV": -8.73, "lower_mark_eV": -10.9, "upper_mark_eV": -6.1}, "Sb 5p": {"electrons_per_atom": 3.8, "centre_eV": -1.97, "lower_mark_eV": -5.5, "upper_mark_eV": -0.9}}, "states_at_the_fermi_level_per_eV_per_atom": 0.067, "mean_states_per_eV_per_atom_in_ranges_from_the_fermi_level": {"−1.5 to 0 eV": 0.42, "−0.3 to 0 eV": null, "0 to 0.3 eV": 0.36, "0 to 1.5 eV": 0.47}, "shares_at_the_fermi_level_percent": {"Tl 6p": 67, "Sb 5p": 14, "Tl 6s": 4, "Sb 5s": 1, "the rest": 14}, "states_at_the_fermi_level_per_eV_per_atom_of_its_element": {"Tl 6s": 0.007, "Tl 6p": 0.11, "Sb 5s": 0.003, "Sb 5p": 0.047}}, "ground_state": {"method": "r²SCAN+rVV10", "program": "our DFT code", "energy_above_hull_meV_per_atom": 33, "magnetic_order": "antiferromagnetic"}, "notes_on_the_results": {"notes": ["Part of Tl 6p lies far down, among the s bands, which pull its lower mark down to −9.5 eV, and can pull its centre too, which comes out at −2.59 eV, so neither is given as a value.", "No mean is given from −0.3 to 0 eV, since so many states lie near the range's far end that the table's steps of 0.05 eV, with a slight error in the Fermi level, could change it by over a tenth.", "Within 1.5 eV of the Fermi level the density of states, per eV and atom and averaged over about 0.1 eV, is highest (0.99) at −1.30 eV. It stays above half of that from −1.93 to −1.12 eV, which reaches beyond those 1.5 eV. Within 1.5 eV of the Fermi level it is lowest (0.065) at −0.05 eV.", "The remaining notes are on the crystal's structure and ground state.", "The ground state's bands, in r²SCAN+rVV10, touch or overlap only slightly, and that functional can close a real gap.", "Spin–orbit coupling takes the ground state's density of states at the Fermi level from 0.07 to 0.17 per eV per atom."]}, "run_times": {"this_property": ["Our DFT code, r²SCAN+rVV10 single point with density of states (10 atoms, 100 k-points, 900-point k-mesh for the density of states, spin-polarised): 4.3 min on 16 vCPUs (Intel Xeon)."]}}